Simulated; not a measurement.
{"formula": "Zr2TaZn6", "space_group": "P6/mmm", "property": "orbital make-up of the electronic states", "method": {"name": "r²SCAN, with Löwdin's projections of the states", "program": "our DFT code", "known_error": "In our tests on 61 crystals, our DFT code and VASP agreed within 0.05 eV on a centre and 1 point on a share nine times in ten, but another choice of orbitals often changes a share by 10 to 60% of itself, and typically moves a centre by 0.1 eV, or by 0.3 for an early metal's d and 0.7 for a metal's p."}, "notes": ["Our DFT code projects the states on free atoms' orbitals, made orthogonal by Löwdin's method, and our own script averages over energy, so counts and shares are approximate.", "A shell's centre is the mean energy of the middle 80% of its filled states, over all its element's atoms, and its marks are the means around their 10% and 90% points. Its count includes its share of the bonds, so a formally empty shell has one too.", "In our tests against measurement (in arXiv:1505.05245 and arXiv:2007.11150), r²SCAN put the d states of Zn and Cd 1.6 to 3.2 eV too high.", "Energies are from the Fermi level, and states are counted down to −17 eV. A shell may have gaps between its marks, so its centre is a mean and needn't be a level. Weight in a distant band can pull a mark far out, and the centre too.", "Densities of states are of both spins, and are converged to about 5%, except beside narrow peaks and in dips. Those at the Fermi level are averaged over about 0.1 eV, so beside a steep edge they take in its tail.", "The rest of the states lies in shells that aren't named, such as most elements' outer s, or in no orbital, as between the atoms. Most metals' empty p shells aren't projected on, so their neighbours' counts and shares take in part of that weight.", "These states are calculated without spin–orbit coupling, which would split Ta 5d."], "structure": {"cell": {"a": 7.385, "c": 3.097}, "sites": [["Zr", "2c", "1/3", "2/3", 0], ["Ta", "1a", 0, 0, 0], ["Zn", "6k", 0.3294, 0, 0.5]], "relaxed_in": "r²SCAN", "starting_structure": "a calculated one from the Alexandria database"}, "values": {"filled_shells": {"Zr 4d": {"electrons_per_atom": 3.6, "centre_eV": -1.79, "lower_mark_eV": -5.7, "upper_mark_eV": -0.2}, "Ta 5d": {"electrons_per_atom": 4.6, "centre_eV": -1.89, "lower_mark_eV": -5.6, "upper_mark_eV": -0.4}, "Zn 3d": {"electrons_per_atom": 9.9, "centre_eV": -7.28, "lower_mark_eV": -7.8, "upper_mark_eV": -6.7}}, "states_at_the_fermi_level_per_eV_per_atom": 0.67, "mean_states_per_eV_per_atom_in_ranges_from_the_fermi_level": {"−1.5 to 0 eV": 0.69, "−0.3 to 0 eV": 0.75, "0 to 0.3 eV": 0.46, "0 to 1.5 eV": 0.41}, "shares_at_the_fermi_level_percent": {"Zr 4d": 58, "Ta 5d": 19, "Zn 3d": 2, "the rest": 21}, "states_at_the_fermi_level_per_eV_per_atom_of_its_element": {"Zr 4d": 1.74, "Ta 5d": 1.18, "Zn 3d": 0.024}}, "ground_state": {"method": "r²SCAN", "program": "our DFT code", "energy_above_hull_meV_per_atom": 86, "magnetic_order": "none"}, "notes_on_the_results": {"notes": ["Within 1.5 eV of the Fermi level the density of states, per eV and atom and averaged over about 0.1 eV, is highest (0.85) at the upper end of that range. Within 1.5 eV of the Fermi level it is lowest (0.26) at +0.75 eV."]}, "run_times": {"this_property": ["Our DFT code, r²SCAN single point with density of states (9 atoms, 396 k-points, 2,541-point k-mesh for the density of states): 10 s on 16 vCPUs (AMD EPYC)."]}}